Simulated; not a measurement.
{"formula": "BeAlSiO4(OH)", "space_group": "P2_1/c", "property": "surface energy and band edges", "of": {"face": "(0 0 1)", "termination": "H, with O at 0.37 Å beneath it as cut"}, "method": {"name": "r²SCAN on a slab, with HSE06 for the band edges that are marked so", "program": "dft", "known_error": "In our tests on ten faces, ionisation energies were on average 0.4 eV off in HSE06 and 0.8 in r²SCAN, and up to 1.1 and 1.7 too low (MgO), and seven faces' affinities 0.3 and 0.4 eV off on average, and up to 0.9 and 1.2; the surface energy is untested."}, "notes": ["The band edges are the crystal's own, and leave out the face's states in the gap.", "The slab is bare and stoichiometric. A learned potential (PET-OMat) chose its cut and starting positions, from which r²SCAN relaxed it, with its middle held. A reconstruction may have been missed.", "The remaining notes are on the crystal's structure and ground state.", "The gap in r²SCAN is typically 20 to 30% too narrow, by our tests."], "caution": "Some of these results are doubtful; see the notes after them.", "structure": {"cell": {"a": 4.632, "b": 14.328, "c": 4.778, "beta": 100.26}, "sites": [["Be", "4e", 0.043, 0.1989, 0.3262], ["Al", "4e", 0.4574, 0.555, 0.2486], ["H", "4e", 0.512, 0.2043, 0.4783], ["Si", "4e", 0.0362, 0.6004, 0.6771], ["O", "4e", 0.0261, 0.7002, 0.8434], ["O", "4e", 0.1517, 0.6229, 0.3789], ["O", "4e", 0.2631, 0.5324, 0.8815], ["O", "4e", 0.2891, 0.0532, 0.8991], ["O", "4e", 0.3789, 0.168, 0.3418]], "relaxed_in": "r²SCAN", "starting_structure": "a measured one from the Crystallography Open Database", "slab": {"atoms": 180, "thickness_A": 23.5, "surface_cell": {"a": 4.63, "b": 14.33, "gamma": 90.0}}}, "values": {"surface_energy_J_per_m2": 1.83, "ionisation_energy_eV": 8.03, "electron_affinity_eV": 1.69, "ionisation_energy_hse06_eV": 8.89, "electron_affinity_hse06_eV": 1.37, "gap_at_face_eV": 4.33, "filled_surface_states_above_valence_top_eV": 1.28, "empty_surface_states_below_conduction_bottom_eV": 0.74, "tensile_surface_stress_averaged_over_directions_N_per_m": 1.3, "outer_atoms_move_out_from_slab_middle_A": {"H": 0.2}}, "ground_state": {"method": "r²SCAN", "program": "dft", "energy_above_hull_meV_per_atom": 0, "magnetic_order": "none"}, "notes_on_the_results": {"notes": ["Relaxing moves H atoms by up to 2.2 Å, so the values are of a face that has rearranged, and may no longer end as it was cut.", "The face's states suggest that broken Si–O bonds are left dangling, and a face that rebonds can have a far lower energy and other band edges.", "The gap at the face isn't converged with thickness: a thinner slab's is at most 4.01 eV.", "The gap is wider than any in our tests, so the band edges may be off by more than in those.", "The surface stress isn't converged with thickness: a thinner slab gives 1.6 N/m.", "The cut breaks 6.0 Al–O (1.85 to 1.87 Å), 3.0 Be–O (1.67 Å) and 3.0 Si–O (1.64 Å) bonds per nm², besides 3.0 H···O (2.16 Å) hydrogen bonds, for the two new faces together.", "Another cut of this face gives 1.89 J/m²."]}, "run_times": {"this_property": ["The learned potential PET-OMat, first guess at the structure, which DFT may not use (36 atoms): 19 s on 4 vCPUs (AMD EPYC).", "The learned potential PET-OMat, screening and relaxations of candidate slabs, 5 runs: from 10 s (at most 128 atoms) to 19 min (at most 200 atoms, 6 faces) on 16 vCPUs (AMD EPYC), summing to 46 min.", "r²SCAN relaxation in a fixed cell, 8 runs (cell with vacuum): from 17 s (36 atoms, 16 k-points, 4 steps) to 2.7 min (180 atoms, 8 k-points, 11 steps) on 16 vCPUs, summing to 8.5 min.", "r²SCAN single point, 3 runs (36 atoms): from 14 s (9 k-points, cell with vacuum) to 35 s (25 k-points, cell with vacuum) on 4 vCPUs, summing to 71 s.", "r²SCAN single point, 12 runs: from 8 s (36 atoms, 64 k-points) to 1.9 min (216 atoms, 8 k-points, cell with vacuum) on 16 vCPUs (AMD EPYC), summing to 8.0 min.", "r²SCAN single point with band energies, 4 runs (cell with vacuum): from 55 s (72 atoms, 25 k-points, bands at 38 k-points) to 3.3 min (180 atoms, 10 k-points, bands at 18 k-points) on 16 vCPUs (AMD EPYC), summing to 9.1 min.", "r²SCAN single point with band energies, 2 runs (36 atoms, bands at 1 k-point): 10 s (16 k-points) and 13 s (24 k-points) on 4 vCPUs (AMD EPYC).", "HSE06 single point with band energies (36 atoms, 16 k-points, bands at 1 k-point): 14 s on 16 vCPUs (AMD EPYC).", "HSE06 single point, 4 runs (cell with vacuum): from 20 s (36 atoms, 9 k-points) to 86 s (108 atoms, 3 k-points) on 16 vCPUs (AMD EPYC), summing to 4.2 min.", "Together these used 20 vCPU-hours.", "These runs were for 4 cuts of its faces together."]}}